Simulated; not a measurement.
{"formula": "Y2Sc2Ge2C", "space_group": "I4/mmm", "property": "electric field gradients and quadrupole couplings", "method": {"name": "r²SCAN", "program": "dft", "known_error": "In our tests on 74 crystals, 83 quadrupole couplings of various elements lay typically 10% from the measured ones, and within 25% four times in five, though small ones can be far off."}, "notes": ["The gradients are for atoms at rest. Vzz is the tensor's principal value of largest size. A coupling is the size of eQVzz/h, for the isotope's tabulated quadrupole moment Q (Stone, IAEA, INDC(NDS)-0833, 2021)."], "caution": "Some of these results are doubtful; see the notes after them.", "values": {"sites": {"Y": {"Vzz_1e21_V_per_m2": -9.23, "asymmetry": 0.0}, "Sc": {"Vzz_1e21_V_per_m2": -11.9, "asymmetry": 0.01, "Vzz_axis": "at right angles to c (towards a neighbouring C)", "isotope": "45Sc", "quadrupole_coupling_size_MHz": 63.5, "highest_NQR_line_MHz": 13.6}, "Ge": {"Vzz_1e21_V_per_m2": -2.5, "asymmetry": 0.0, "isotope": "73Ge", "quadrupole_coupling_size_MHz": 11.9, "highest_NQR_line_MHz": 1.98}, "C": {"Vzz_1e21_V_per_m2": 1.0, "asymmetry": 0.0}}}, "structure": {"cell": {"a": 4.393, "c": 15.058}, "sites": [["Y", "4e", 0, 0, 0.1654], ["Sc", "4c", 0, 0.5, 0], ["Ge", "4e", 0, 0, 0.3666], ["C", "2a", 0, 0, 0]], "relaxed_in": "r²SCAN", "starting_structure": "a calculated one from the Alexandria database"}, "ground_state": {"method": "r²SCAN", "program": "dft", "energy_above_hull_meV_per_atom": 0, "magnetic_order": "none"}, "notes_on_the_results": {"notes": ["Among the atoms of Sc, Vzz lies along 2 different directions.", "At Y, Ge and C, a coarser mesh of k-points may change the gradient by up to a quarter, or by 0.04 × 10²¹ V/m² where it is small."]}, "run_times": {"this_property": ["r²SCAN single point with electric field gradients (7 atoms, 3,087 k-points): 11 s on 16 vCPUs (AMD EPYC).", "r²SCAN single point with electric field gradients (7 atoms, 1,200 k-points): 19 s on 4 vCPUs (AMD EPYC).", "Together these used 4.2 vCPU-minutes."]}}